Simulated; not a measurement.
{"formula": "Gd3PdAl3Ge2", "space_group": "P-62m", "property": "Mössbauer parameters", "of": {"nucleus": "155Gd"}, "method": {"name": "r²SCAN", "program": "dft", "known_error": "In our tests its isomer shifts missed 17 measured ones by 0.02 mm/s on average, of a range of 0.7."}, "notes": ["The parameters are for atoms at rest. Velocities are for the γ ray of 86.5 keV. The coupling is eQVzz, for the ground level's tabulated quadrupole moment Q of +1270 mb (Stone, IAEA, INDC(NDS)-0833, 2021).", "The isomer shift is against a source in SmPd₃, from the density at the nucleus by a straight line that is fitted to the measured shifts of 17 sites. Thirteen of those sites are in closely related silicides, and none is in an oxide. In our tests on three metals, Vzz was 0.4 to 1.6 times the measured one.", "Spin–orbit coupling is left out, which can move the gradients at and beside Gd. In our tests it moved some heavy elements' by next to nothing, and Bi's in Bi₂Se₃ by over half.", "The gradients are those of the magnetic state, whose order, uneven filling of the orbitals or slight distortion can give a site a gradient or an asymmetry that the structure's symmetry forbids.", "A range runs over a site's atoms, which the magnetic state makes differ.", "The remaining notes are on the crystal's structure and ground state.", "r²SCAN can choose the wrong magnetic order in a metal."], "caution": "The crystal's structure or ground state is in some doubt; see the notes after the results.", "structure": {"cell": {"a": 7.014, "c": 4.282}, "sites": [["Gd", "3f", 0.4147, 0, 0], ["Pd", "1a", 0, 0, 0], ["Al", "3g", 0.7694, 0, 0.5], ["Ge", "2d", "1/3", "2/3", 0.5]], "relaxed_in": "r²SCAN", "starting_structure": "a calculated one from the Open Quantum Materials Database"}, "values": {"sites": {"Gd": {"isomer_shift_mm_per_s": 0.44, "quadrupole_coupling_mm_per_s": {"from": -1.24, "to": -1.16}, "Vzz_1e21_V_per_m2": {"from": -2.81, "to": -2.65}, "asymmetry": {"from": 0.02, "to": 0.18}, "Vzz_axis": "at right angles to c"}}}, "ground_state": {"method": "r²SCAN", "program": "dft", "energy_above_hull_meV_per_atom": 0, "magnetic_order": "antiferromagnetic", "kind_of_order_is_decided_in_this_method": false}, "notes_on_the_results": {"notes": ["No hyperfine field is given, since in our tests at Eu and Gd its contact part was 3 to 8 times the whole measured field.", "The remaining notes are on the crystal's structure and ground state.", "The magnetic order is undecided, since the lowest states are too close to rank with confidence.", "In its magnetic order, a distortion strains the crystal by up to 0.2% and shifts atoms by up to 0.01 Å, which is averaged out in the structure that is given."]}, "run_times": {"this_property": ["r²SCAN single point with electric field gradients, 2 runs (18 atoms, spin-polarised): 2.5 min (240 k-points) and 5.8 min (504 k-points) on 16 vCPUs (Intel Xeon)."]}}